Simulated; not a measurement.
{"formula": "Zr3O3N2", "space_group": "Cmcm", "property": "point defect", "of": {"defect": "C on N's site"}, "method": {"name": "r²SCAN supercell at one k-point, searched from several starting structures in PBEsol, relaxed in VASP, given its energies by single points in our DFT code, corrected for its size, and set against HSE06's band edges", "program": "VASP 6.6.1 for the supercells' structures, with our DFT code for their energies, our DFT code for the band edges and the permittivity, and pydefect 0.10.1 for the correction", "known_error": "Twenty-four acceptors' levels were 0.26 eV from measured ones on average, and mostly too deep; formation energies were 0.5 eV off for Schottky and Frenkel pairs, nearly all in halides, and a like calculation of neutral oxygen vacancies was 0.8 eV off. All those tests but the oxygen vacancies' had VASP's energies for the supercells, and not our DFT code's. The cells weren't relaxed again in our DFT code, which would usually change the energies only slightly. A capture's relaxation and emission peak are more sensitive to that."}, "notes": ["Charges from +3 to −1 were calculated, in a supercell of 80 atoms whose images lie 10.6 Å apart. There, at one mean-value k-point, away from Γ, VASP relaxed 14 defect structures with PBEsol, and then, with r²SCAN, the best at each charge that the defect held. A relaxation stops, often at its first step in the second functional, once it is predicted to gain under 4 meV more in the first or 8 meV in the second, and that gain is counted. One that runs out of steps may have up to 50 meV left. The size correction (after Kumagai and Oba) uses a static permittivity of 13 to 25 by axis.", "No charge more positive than +3 was calculated, though it may reach one, so a level may be missing, and the formation energy too high. Only the nearest neighbours are listed, so longer bonds may be left out. HSE06 often makes so wide a gap too narrow, by a few tenths of an eV or, in the widest, by over 2 eV, so levels may lie further from one edge or both than is given, and one just inside the true gap may be missed. The edges' error also passes into the formation energies of charged states, and of those with a shallow or localised carrier.", "The remaining notes are on the crystal's structure and ground state.", "The gap in r²SCAN is typically 20 to 30% too narrow, by our tests."], "caution": "Some of these results are doubtful; see the notes after them.", "structure": {"cell": {"a": 4.048, "b": 10.643, "c": 10.646}, "sites": [["Zr", "4c", 0, 0.1909, 0.25], ["Zr", "8f", 0, 0.1434, 0.5577], ["O", "4c", 0, 0.753, 0.25], ["O", "8f", 0, 0.0436, 0.1156], ["N", "8f", 0, 0.2987, 0.0789]], "relaxed_in": "r²SCAN", "starting_structure": "a calculated one from the Materials Project"}, "values": {"host_band_gap_eV": 4.08, "stable_charges": [3, -1], "further_charges_may_be_stable": true, "transition_levels": [{"charges": "+3/-1", "above_valence_band_eV": 1.62, "below_conduction_band_eV": 2.46}], "formation_energy_with_fermi_level_at_valence_band_top_eV": {"+3": null, "+2": 0.21, "+1": 2.5, "0": 3.57, "-1": 4.93}, "formation_energy_with_fermi_level_in_mid_gap_eV": 2.9, "growth_for_these_energies": {"favours_the_defect": "most", "chemical_potentials_from_elements_at_0_K_eV": {"C": 0.0, "N": -1.1}, "in_equilibrium_with": ["the phases into which the crystal would decompose, in its place", "elemental C", "solid ZrO₂ from the Materials Project", "solid Zr₂ON₂ from the Materials Project", "solid ZrN from our own calculations"]}, "capture_of_a_carrier": {"charge_before": 0, "captures": "electron", "zero_phonon_line_eV": 2.71, "relaxation_energy_eV": 0.71, "mean_phonon_energy_meV": 64, "huang_rhys_factor": null, "classical_barrier_to_nonradiative_capture_eV": null, "emission_peak_if_radiative_eV": 2.0, "emission_width_at_300_K_eV": 0.54}}, "ground_state": {"method": "r²SCAN", "program": "our DFT code", "energy_above_hull_meV_per_atom": 7, "magnetic_order": "none"}, "notes_on_the_results": {"notes": ["Aligned by the mean electrostatic potential, HSE06's valence-band top lies 0.53 eV below r²SCAN's, and its conduction-band bottom 0.30 eV above r²SCAN's, whose gap is 3.25 eV with the supercell's settings. Unless it is said below, a deep level stays put while those edges move, so its depth changes by that edge's shift.", "The formation energies and levels are from single points in our DFT code with r²SCAN, at the same k-point, on the structures that VASP relaxed: the perfect cell's and the defect's at charges of +3, +2, +1, 0 and −1, and also as the trapped hole distorts it. The elements' energies are our DFT code's too, as the chemical potentials are. The structures, the spins, the orbitals that decide which states count and the relaxation that follows a capture are VASP's. So are r²SCAN's own gap and band edges above.", "The level (+3/−1) takes more than one electron at once (negative U), and there the charge +2 lies 0.14 eV higher, +1 lies 0.81 eV higher and 0 lies 0.25 eV higher.", "At a charge of −1, it has 4 Zr at 2.13 to 2.18 Å, where N had 4 Zr at 2.13 to 2.20 Å. At a charge of +3, it has 1 N at 1.32 Å and 2 Zr at 2.20 to 2.26 Å, where N had 4 Zr at 2.13 to 2.20 Å (of which 2 Zr are now 2.54 to 2.63 Å away), and lies 0.6 Å off the site, and one N atom has moved 0.9 Å towards the defect's site.", "These energies put the crystal 7 meV per atom above its competing phases of other formulas, which is within the functional's error, so it is taken as level with them, which narrows the chemical potentials' range or fixes them.", "At a charge of 0 the defect can capture an electron from the conduction-band bottom, which frees 2.71 eV. The atoms then move, by 1.4 amu^½ Å in mass-weighted distance, and give 0.71 eV to phonons, so the emission peaks at 2.00 eV. Of that relaxation, 0.25 eV is the correction for the cell's size, mostly for the ions' polarisation beyond it. The motion and its forces are only those within the cell. By the forces that set off that motion, the phonons' mean energy is 64 meV. That makes the band 0.50 eV wide at half its height in the cold, and 0.54 eV at 300 K. The classical barrier to capture and the Huang–Rhys factor are too sensitive to the small forces that were left on the initial structure to be given. Any error in HSE06's gap passes into these energies. This capture is at the level (0/−1), 1.37 eV above the valence-band top and 2.71 eV below the conduction-band bottom. That isn't among the levels above, since the state at a charge of 0 misses being stable by 0.25 eV where it comes nearest. In that state, with one unpaired electron and 51% of the atoms' spin on one C, it has 4 Zr at 2.17 to 2.31 Å, where N had 4 Zr at 2.13 to 2.20 Å. Stiff modes rule the phonons' mean energy, so a Huang–Rhys factor made from it would be a lower bound. In our tests in GaN, this method's emission peaks were 0.15 to 0.9 eV too low.", "N₂ and O₂ are taken as no richer than at 1000 K and 1 bar, and all else is at 0 K. With the Fermi level near enough to the valence-band top its energy is below zero, so it would form until it had pushed the Fermi level back.", "Another form of this crystal is 4 meV per atom lower, so this one may be unstable to a distortion that this supercell can't hold.", "With two or more holes, this defect may have a lower structure than the search found, since the atoms around it can then bond or move in more ways than were tried. So the values that this is likeliest to change aren't given, and the others are for the structures that were found."]}, "run_times": {"this_property": ["Our DFT code, r²SCAN single point, 8 runs: from 5 s (16 atoms, 48 k-points) to 2.6 min (80 atoms, 1 k-point, spin-polarised) on 4 vCPUs, summing to 8.0 min.", "Our DFT code, HSE06 single point with band energies (16 atoms, 24 k-points, bands at 2 k-points): 43 s on 16 vCPUs (Intel Xeon).", "Our DFT code, r²SCAN single point with band energies (16 atoms, 96 k-points, bands at 4 k-points): 10 s on 4 vCPUs (AMD EPYC 9R45).", "Our DFT code, r²SCAN DFPT Γ-point phonons, permittivity and Born charges with their ground state (16 atoms, 48 k-points, further k-points of its own for the field's response): 45 s on 16 vCPUs (AMD EPYC).", "pydefect, finite-size charge corrections, 23 runs: 2 to 6 s each on 4 vCPUs, summing to 67 s.", "Our DFT code, r²SCAN single point with band energies (16 atoms, 96 k-points, bands at 15 k-points): 14 s on 4 vCPUs (Intel Xeon).", "Its runs, timed or not, include those on the perfect crystal, and any on an element, but not those behind its hull of competing phases."]}}